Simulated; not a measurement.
{"formula": "Sr2Pd3Zn4Ga", "space_group": "P-4m2", "property": "orbital make-up of the electronic states", "method": {"name": "r²SCAN, with Löwdin's projections of the states", "program": "our DFT code", "known_error": "In our tests on 61 crystals, our DFT code and VASP agreed within 0.05 eV on a centre and 1 point on a share nine times in ten, but another choice of orbitals often changes a share by 10 to 60% of itself, and typically moves a centre by 0.1 eV, or by 0.3 for an early metal's d and 0.7 for a metal's p."}, "notes": ["Our DFT code projects the states on free atoms' orbitals, made orthogonal by Löwdin's method, and our own script averages over energy, so counts and shares are approximate.", "A shell's centre is the mean energy of the middle 80% of its filled states, over all its element's atoms, and its marks are the means around their 10% and 90% points. Its count includes its share of the bonds, so a formally empty shell has one too.", "In our tests against measurement (in arXiv:1505.05245 and arXiv:2007.11150), r²SCAN put the d states of Zn and Cd 1.6 to 3.2 eV too high.", "Energies are from the Fermi level, and states are counted down to −12 eV, or −17 for Zn 3d, Ga 4s and Ga 4p. A shell may have gaps between its marks, so its centre is a mean and needn't be a level. Weight in a distant band can pull a mark far out, and the centre too.", "Densities of states are of both spins, and are converged to about 5%, except beside narrow peaks and in dips. Those at the Fermi level are averaged over about 0.1 eV, so beside a steep edge they take in its tail.", "The empty d shell of Sr is projected on for the shares, and not for the counts.", "The d shell of Sr is wide enough to take in part of the neighbours' states, so its weight at the Fermi level can be too high."], "caution": "Some of these results are doubtful; see the notes after them.", "values": {"filled_shells": {"Pd 4d": {"electrons_per_atom": 9.6, "centre_eV": -3.01, "lower_mark_eV": -4.4, "upper_mark_eV": -2.1}, "Zn 3d": {"electrons_per_atom": 10.0, "centre_eV": -7.33, "lower_mark_eV": -7.5, "upper_mark_eV": -7.1}, "Ga 4s": {"electrons_per_atom": 1.6, "centre_eV": -6.08, "lower_mark_eV": -8.5, "upper_mark_eV": -1.4}, "Ga 4p": {"electrons_per_atom": 3.0, "centre_eV": -2.49, "lower_mark_eV": -5.8, "upper_mark_eV": -0.3}}, "states_at_the_fermi_level_per_eV_per_atom": 0.44, "mean_states_per_eV_per_atom_in_ranges_from_the_fermi_level": {"−1.5 to 0 eV": 0.37, "−0.3 to 0 eV": 0.39, "0 to 0.3 eV": 0.42, "0 to 1.5 eV": 0.44}, "shares_at_the_fermi_level_percent": {"Sr 4d": 22, "Ga 4p": 19, "Pd 4d": 12, "Ga 4s": 1, "Zn 3d": 1, "the rest": 45}, "states_at_the_fermi_level_per_eV_per_atom_of_its_element": {"Sr 4d": 0.48, "Pd 4d": 0.18, "Zn 3d": 0.01, "Ga 4s": 0.053, "Ga 4p": 0.84}}, "structure": {"cell": {"a": 4.366, "c": 10.434}, "sites": [["Sr", "2g", 0, 0.5, 0.2483], ["Pd", "1a", 0, 0, 0], ["Pd", "2g", 0, 0.5, 0.6255], ["Zn", "1c", 0.5, 0.5, 0.5], ["Zn", "1d", 0, 0, 0.5], ["Zn", "2g", 0, 0.5, 0.8705], ["Ga", "1b", 0.5, 0.5, 0]], "relaxed_in": "r²SCAN", "starting_structure": "a calculated one from the Alexandria database"}, "ground_state": {"method": "r²SCAN", "program": "our DFT code", "energy_above_hull_meV_per_atom": 60, "magnetic_order": "none"}, "notes_on_the_results": {"notes": ["Within 1.5 eV of the Fermi level the density of states, per eV and atom and averaged over about 0.1 eV, is highest (0.53) at +1.05 eV. Within 1.5 eV of the Fermi level it is lowest (0.31) at −0.60 eV.", "The rest of the states lies in shells that aren't named, such as most elements' outer s, or in no orbital, as between the atoms. At the Fermi level it is so large that the named shells are a poor description. Most metals' empty p shells aren't projected on, so their neighbours' counts and shares take in part of that weight."]}, "run_times": {"this_property": ["Our DFT code, r²SCAN single point with density of states, 2 runs (10 atoms, 256 k-points, 1,575-point k-mesh for the density of states): 36 to 37 s each on 16 vCPUs (AMD EPYC).", "Of these, the runs added for the analysis of the shells (methods run: r²SCAN) used 9.9 vCPU-minutes.", "Of these, the runs added for the analysis of the Fermi level (methods run: r²SCAN) used 9.6 vCPU-minutes.", "A calculation may also rest on runs that weren't added for it."]}}